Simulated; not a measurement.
{"formula": "YCu3Au2", "space_group": "P6/mmm", "property": "Bader charges", "method": {"name": "r²SCAN, with Bader's analysis of the density", "program": "our DFT code", "known_error": "In our tests on over 100 crystals, our DFT code's and VASP's mean charges of an element differed by 0.01 e in the median, and by about 0.3 e at most, in perchlorates, where our DFT code's match a calculation with all the electrons."}, "notes": ["A Bader charge is not an oxidation state: in a salt it's usually smaller, and in an alloy it also counts how the atoms share the space.", "Our own script averages the atoms' charges, and gives any maximum of the density on a bond between two like atoms of a non-metal or metalloid to those atoms.", "Electrons between the atoms, as in an electride, count as an atom's unless the density has a maximum there.", "The values leave out spin–orbit coupling."], "values": {"mean_charges_e": {"Y": 1.83, "Cu": -0.03, "Au": -0.88}, "mean_basin_volumes_Å3": {"Y": 15.7, "Cu": 14.5, "Au": 20.8}}, "structure": {"cell": {"a": 5.188, "c": 4.325}, "sites": [["Y", "1a", 0, 0, 0], ["Cu", "3g", 0.5, 0, 0.5], ["Au", "2c", "1/3", "2/3", 0]], "relaxed_in": "r²SCAN", "starting_structure": "a calculated one from the Alexandria database"}, "ground_state": {"method": "r²SCAN", "program": "our DFT code", "energy_above_hull_meV_per_atom": 84, "magnetic_order": "none"}, "run_times": {"this_property": ["Our DFT code, r²SCAN single point with Bader charges (6 atoms, 1,200 k-points): 18 s on 4 vCPUs (AMD EPYC)."]}}